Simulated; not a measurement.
{"formula": "RhPd2Cu", "space_group": "P4/mmm", "property": "plasma frequency and Fermi velocity", "method": {"name": "r²SCAN", "program": "The DFT code and BoltzTraP2 26.3.1", "known_error": "In our tests on 28 metals, its plasma frequencies missed the measured ones by 13% in the median and were mostly too high, most of all in the magnets Fe and FeSn, at 1.7 and 2.6 times the measured."}, "notes": ["BoltzTraP2 interpolated the bands from 819 irreducible k-points. The sums over the Fermi surface are at 300 K, without spin–orbit coupling. The plasma frequency is Drude's, unscreened. All electrons are taken to have one mean free path λ, which isn't calculated. Correlations that make electrons heavier are left out.", "These are the figures of the magnetic order that is given, and can change much with that order.", "The remaining notes are on the crystal's structure and ground state.", "r²SCAN can give a metal moments that are too large, or that the real one lacks, and can choose the wrong order."], "caution": "The crystal's structure or ground state is in some doubt; see the notes after the results.", "values": {"plasma_frequency_eV": 6.2, "rms_fermi_velocity_1e5_m_per_s": 6.15, "resistivity_times_mean_free_path_1e-16_ohm_m2": 9.34, "lowest_plasma_frequency_eV": 5.64, "highest_plasma_frequency_eV": 6.46, "resistivity_times_mean_free_path_along_best_axis_1e-16_ohm_m2": 8.2, "resistivity_times_mean_free_path_along_worst_axis_1e-16_ohm_m2": 12.9, "spin_polarisation_of_current_percent": 27}, "structure": {"cell": {"a": 2.738, "c": 7.413}, "sites": [["Rh", "1a", 0, 0, 0], ["Pd", "2h", 0.5, 0.5, 0.2611], ["Cu", "1b", 0, 0, 0.5]], "relaxed_in": "r²SCAN", "starting_structure": "a calculated one from the Alexandria database"}, "ground_state": {"method": "r²SCAN", "program": "dft", "energy_above_hull_meV_per_atom": 58, "magnetic_order": "ferromagnetic"}, "notes_on_the_results": {"notes": ["The plasma frequency is 6.46 eV in the ab plane and 5.64 along c, with a root mean square of 6.20.", "The resistivity times λ is 8.20 × 10⁻¹⁶ Ω m² in the ab plane and 12.9 along c, with a harmonic mean of 9.34.", "The mean plasma frequency is 4.94 eV for the majority spin and 3.74 eV for the minority spin, which add in squares. In these sums the two spins have 0.16 and 0.38 states per eV and atom, with root-mean-square velocities of 8.99 and 4.43 × 10⁵ m/s. With one relaxation time, the current's spin polarisation is 27%, in favour of the majority spin.", "The remaining notes are on the crystal's structure and ground state.", "The ground state leaves out spin–orbit coupling, which is strong on Rh, and can change or remove the moments, and with them the order and any gap."]}, "run_times": {"this_property": ["r²SCAN single point with band energies, 5 runs (4 atoms, 3,888 k-points, spin-polarised): from 11 s to 16 s (both of those: bands at 320 k-points) on 16 vCPUs, summing to 71 s.", "BoltzTraP2, band interpolation and Boltzmann transport, 3 runs (4 atoms, 17 bands): from 33 s (315 irreducible k-points) to 37 s (819 irreducible k-points) on 4 vCPUs (Intel Xeon), summing to 1.7 min.", "Together these used 26 vCPU-minutes."]}}